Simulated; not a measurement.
{"formula": "NiFeO(PO4)", "space_group": "Pnma", "property": "Bader charges", "method": {"name": "r²SCAN+U (U = 2.4 eV on Ni and 2.5 eV on Fe), with Bader's analysis of the density", "program": "our DFT code", "known_error": "In our tests on over 100 crystals, our DFT code's and VASP's mean charges of an element differed by 0.01 e in the median, and by about 0.3 e at most, in perchlorates, where our DFT code's match a calculation with all the electrons."}, "notes": ["Sites are numbered by element in the order of the structure's list, and are given only where an element's atoms differ by 0.05 e or more.", "A Bader charge is not an oxidation state: in a salt it's usually smaller, and in an alloy it also counts how the atoms share the space.", "Our own script averages the atoms' charges, and gives any maximum of the density on a bond between two like atoms of a non-metal or metalloid to those atoms.", "The remaining notes are on the crystal's structure and ground state.", "In our tests on oxides, the gap in r²SCAN with a U missed measured ones by 0.5 eV on average, and was about as often too wide as too narrow.", "r²SCAN+U can choose the wrong magnetic order, or give one to a crystal that really has none."], "structure": {"cell": {"a": 7.203, "b": 6.402, "c": 7.507}, "sites": [["Ni", "4a", 0, 0, 0], ["Fe", "4c", 0.1426, 0.25, 0.2924], ["P", "4c", 0.3699, 0.25, 0.8567], ["O", "4c", 0.0421, 0.25, 0.5268], ["O", "4c", 0.1923, 0.25, 0.9725], ["O", "4c", 0.3976, 0.25, 0.3535], ["O", "8d", 0.1327, 0.5568, 0.235]], "relaxed_in": "r²SCAN+U (U = 2.4 eV on Ni and 2.5 eV on Fe)", "starting_structure": "a measured one from the Crystallography Open Database"}, "values": {"mean_charges_e": {"Ni": 1.38, "Fe": 1.97, "P": 3.9, "O": -1.45}, "charges_of_unlike_sites_e": {"O1": -1.5, "O2": -1.51, "O3": -1.23, "O4": -1.5}, "mean_basin_volumes_Å3": {"Ni": 9.2, "Fe": 7.9, "P": 2.7, "O": 13.4}}, "ground_state": {"method": "r²SCAN+U", "program": "our DFT code", "energy_above_hull_meV_per_atom": 0, "magnetic_order": "antiferromagnetic"}, "run_times": {"this_property": ["Our DFT code, r²SCAN+U single point with Bader charges (32 atoms, 120 k-points, spin-polarised): 79 s on 16 vCPUs (AMD EPYC)."]}}